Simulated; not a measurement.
{"formula": "La2GeSi", "space_group": "C2/m", "property": "electric field gradients and quadrupole couplings", "method": {"name": "r²SCAN", "program": "dft", "known_error": "In our tests on 74 crystals, none a known magnet or with a U, 83 quadrupole couplings lay typically 10% from the measured ones, but small ones can be far off, and in four salts with nearly degenerate d orbitals Fe's Mössbauer splittings were mostly 1.6 to 3 times too large."}, "notes": ["The gradients are for atoms at rest. Vzz is the tensor's principal value of largest size. A coupling is the size of eQVzz/h, for the isotope's tabulated quadrupole moment Q (Stone, IAEA, INDC(NDS)-0833, 2021). A site's number counts its element's sites in the structure's order.", "The gradients are those of the magnetic state, whose order, uneven filling of the orbitals or slight distortion can give a site a gradient or an asymmetry that the structure's symmetry forbids. Where it makes a site's atoms differ, the largest is given. An NQR line leaves out the hyperfine field of that order, which would split it."], "caution": "Some of these results are doubtful; see the notes after them.", "values": {"sites": {"La1": {"Vzz_1e21_V_per_m2": 10.8, "asymmetry": 0.4, "Vzz_axis": "at 77° to its shortest bond (to Si)", "isotope": "139La", "quadrupole_coupling_size_MHz": 54.0, "highest_NQR_line_MHz": 11.4}, "La2": {"Vzz_1e21_V_per_m2": 2.94, "asymmetry": 0.51, "Vzz_axis": "along b", "isotope": "139La", "quadrupole_coupling_size_MHz": 14.7, "highest_NQR_line_MHz": 3.06}, "Ge": {"Vzz_1e21_V_per_m2": -10.5, "asymmetry": 0.55, "isotope": "73Ge", "quadrupole_coupling_size_MHz": 49.7, "highest_NQR_line_MHz": 8.08}, "Si": {"Vzz_1e21_V_per_m2": -3.63, "asymmetry": 0.68}}}, "structure": {"cell": {"a": 13.7, "b": 4.597, "c": 6.704, "beta": 90.76}, "sites": [["La", "4i", 0.0493, 0, 0.2479], ["La", "4i", 0.2255, 0, 0.743], ["Ge", "4i", 0.4, 0, 0.0639], ["Si", "4i", 0.4094, 0, 0.4429]], "relaxed_in": "r²SCAN", "starting_structure": "a calculated one from the Open Quantum Materials Database"}, "ground_state": {"method": "r²SCAN", "program": "dft", "energy_above_hull_meV_per_atom": 14, "magnetic_order": "antiferromagnetic"}, "notes_on_the_results": {"notes": ["At Ge and Si, a coarser mesh of k-points may change the gradient by up to a quarter, or by 0.04 × 10²¹ V/m² where it is small.", "The remaining notes are on the crystal's structure and ground state.", "Each spin is spread over several atoms or lies between them. The spin density's absolute value adds up to 0.39 μB per formula unit, and the moments within atomic spheres, without their signs, to 0.12. The state that counts as parallel spins has a net moment of 0.28 μB per formula unit, though part of that state's own spin density is opposed, so that its absolute value adds up to 0.37. DFT often gives a metal weak moments that the real one lacks, so this one's may not be real."]}, "run_times": {"this_property": ["r²SCAN single point with electric field gradients (16 atoms, 540 k-points, spin-polarised): 3.8 min on 16 vCPUs (Intel Xeon).", "r²SCAN single point with electric field gradients (16 atoms, 216 k-points, spin-polarised): 5.8 min on 4 vCPUs (Intel Xeon).", "Together these used 83 vCPU-minutes."]}}